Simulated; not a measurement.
{"formula": "ScZrNiIr", "space_group": "F-43m", "property": "plasma frequency and Fermi velocity", "method": {"name": "r²SCAN", "program": "The DFT code and BoltzTraP2 26.3.1", "known_error": "In our tests on 28 metals, its plasma frequencies missed the measured ones by 13% in the median and were mostly too high, most of all in the magnets Fe and FeSn, at 1.7 and 2.6 times the measured."}, "notes": ["BoltzTraP2 interpolated the bands from 1248 irreducible k-points. The sums over the Fermi surface are at 300 K, without spin–orbit coupling, averaged over magnetic domains. The plasma frequency is Drude's, unscreened. All electrons are taken to have one mean free path λ, which isn't calculated. Correlations that make electrons heavier are left out.", "These are the figures of the magnetic order that is given, and can change much with that order."], "caution": "The crystal's structure or ground state is in some doubt; see the notes after the results.", "values": {"plasma_frequency_eV": 3.6, "rms_fermi_velocity_1e5_m_per_s": 3.35, "resistivity_times_mean_free_path_1e-16_ohm_m2": 13.7}, "structure": {"cell": {"a": 6.444}, "sites": [["Sc", "4a", 0, 0, 0], ["Zr", "4b", 0.5, 0.5, 0.5], ["Ni", "4c", 0.25, 0.25, 0.25], ["Ir", "4d", 0.75, 0.75, 0.75]], "relaxed_in": "r²SCAN", "starting_structure": "a calculated one from the Alexandria database"}, "ground_state": {"method": "r²SCAN", "program": "dft", "energy_above_hull_meV_per_atom": 41, "magnetic_order": "antiferromagnetic"}, "notes_on_the_results": {"notes": ["On their own k-mesh, these sums have 0.74 states per eV and atom at the Fermi level.", "The remaining notes are on the crystal's structure and ground state.", "Only some starts reach its moments, and DFT often gives such a metal moments that the real one lacks, so this one's may not be real."]}, "run_times": {"this_property": ["r²SCAN single point with band energies, 8 runs (8 atoms, 1,728 k-points, spin-polarised): from 20 s (bands at 58 k-points) to 79 s (bands at 624 k-points) on 16 vCPUs (AMD EPYC), summing to 7.0 min.", "BoltzTraP2, band interpolation and Boltzmann transport, 4 runs (8 atoms, 10 bands): from 5 s (169 irreducible k-points) to 13 s (1,248 irreducible k-points) on 4 vCPUs (Intel Xeon), summing to 32 s.", "Together these used 1.9 vCPU-hours."]}}